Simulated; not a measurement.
{"formula": "ErTmH2I4", "space_group": "P-6m2", "property": "band gap", "method": {"name": "HSE06, without phonons or spin–orbit coupling, but for the values that name the coupling", "program": "our DFT code", "known_error": "In our tests on six semiconductors with 4f electrons in the core, HSE06's gap was narrower than the measured one, mostly an edge of absorption, by 0.35 eV on average and by up to 0.6."}, "notes": ["HSE06's band edges were sought on its k-mesh, at points where the ground state's bands lie at or near their edges, and where its own levels pointed to a narrower gap. So a place that symmetry doesn't fix is usually taken from those bands, and is only rough.", "Real 4f levels can lie within the gap, and absorb light below it.", "Coordinates of k are in the reciprocal axes of the conventional cell.", "The remaining notes are on the crystal's structure and ground state.", "Er and Tm are calculated as trivalent, with their 4f electrons held in the core, so those moments and levels are left out. Their PAW files are pslibrary's, regenerated with an added f projector that was set by agreement with VASP.", "Tm's empty 4f level may really lie below the conduction band, and narrow the gap.", "The ground state's values with spin–orbit coupling are our DFT code's without it, plus the changes that VASP finds in r²SCAN, since our DFT code can't add it with our PAW files that hold 4f electrons in the core."], "caution": "The crystal's structure or ground state is in some doubt; see the notes after the results.", "values": {"band_gap_eV": 3.67, "gap_type": "indirect", "valence_top_at": "near k = (0.04, 0, 0)", "conduction_bottom_at": "near k = (0.21, 0, 0)", "least_direct_gap_eV": 3.99, "least_direct_gap_at": "Γ", "band_gap_with_spin_orbit_eV": 3.51, "least_direct_gap_with_spin_orbit_eV": 3.86}, "structure": {"cell": {"a": 3.929, "c": 15.387}, "sites": [["Er", "1a", 0, 0, 0], ["Tm", "1b", 0, 0, 0.5], ["H", "1c", "1/3", "2/3", 0], ["H", "1f", "2/3", "1/3", 0.5], ["I", "2h", "1/3", "2/3", 0.3648], ["I", "2i", "2/3", "1/3", 0.136]], "relaxed_in": "r²SCAN+rVV10", "starting_structure": "a calculated one from the Open Quantum Materials Database"}, "ground_state": {"method": "r²SCAN+rVV10", "program": "our DFT code", "energy_above_hull_meV_per_atom": 0, "band_gap_eV": 3.21, "band_gap_with_spin_orbit_eV": 3.05, "magnetic_order_without_4f_moments": "none"}, "notes_on_the_results": {"notes": ["The gap with spin–orbit coupling is HSE06's, less the 0.16 eV that the coupling takes from the gap in VASP's r²SCAN on this structure. That is only an estimate, and may be too wide, since VASP's band edges weren't searched for. The least direct gap with it is estimated in the same way. The coupling can't be added in our DFT code, since our PAW files with 4f electrons in the core are only scalar-relativistic.", "The remaining notes are on the crystal's structure and ground state.", "The ground state's band edges weren't searched for again with spin–orbit coupling, so its gap with that may be too wide."]}, "run_times": {"this_property": ["Our DFT code, HSE06 single point with band energies (8 atoms, 50 k-points, bands at 3 k-points): 50 s on 16 vCPUs (Intel Xeon)."]}}